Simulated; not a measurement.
{"formula": "Ba2BiInO6", "space_group": "Pn-3", "property": "band gap under pressure", "method": {"name": "r²SCAN, from cells of slightly less and more volume with the shape and atoms relaxed, at 0 K", "program": "dft", "known_error": "In our tests of r²SCAN on nine mostly stiff crystals without moments, the gap's dE/d ln V was on average 1.0 eV from the measured one and its dE/dP 7 meV per GPa, though a soft crystal's error per GPa can be many times that."}, "notes": ["The slopes leave out spin–orbit coupling, which can change them.", "The remaining notes are on the crystal's structure and ground state.", "The gap of an oxide of Zn, Cd, In or tetravalent Sn in r²SCAN is often half the real one."], "caution": "Some of these results are doubtful; see the notes after them.", "values": {"gap_slope_with_pressure_meV_per_GPa": null, "gap_slope_with_log_volume_eV": null, "least_direct_gap_slope_with_log_volume_eV": null, "hydrostatic_bulk_modulus_GPa": 130}, "structure": {"origin_choice": 2, "cell": {"a": 8.465}, "sites": [["Ba", "2a", 0.25, 0.25, 0.25], ["Ba", "6d", 0.25, 0.75, 0.75], ["Bi", "4b", 0, 0, 0], ["In", "4c", 0.5, 0.5, 0.5], ["O", "24h", 0.0123, 0.513, 0.7469]], "relaxed_in": "r²SCAN", "starting_structure": "a calculated one from the Materials Project"}, "ground_state": {"method": "r²SCAN", "program": "dft", "energy_above_hull_meV_per_atom": 0, "band_gap_eV": 0.46, "band_gap_with_spin_orbit_eV": 0.47, "magnetic_order": "none"}, "notes_on_the_results": {"notes": ["With 2% less and more volume (steps of 0.02 in ln V), and the shape and atoms relaxed, the pressure changes by +2.73 and −2.47 GPa, which is a bulk modulus of 130 GPa.", "The r²SCAN gap changes by +110 meV when squeezed and by −87 meV when stretched. Those make no single slope. The squeezed side alone gives a dE/d ln V of −5.51 eV and the stretched side −4.33, and neither counts as a result.", "The least direct gap changes by +110 meV when squeezed and by −87 meV when stretched. Those make no single slope. The squeezed side alone gives a dE/d ln V of −5.51 eV and the stretched side −4.33, and neither counts as a result.", "Its elastic constants didn't settle whether the structure is mechanically stable, and these results are for it with its symmetry kept.", "The remaining notes are on the crystal's structure and ground state.", "The ground state's band edges weren't searched for again with spin–orbit coupling, so its gap with that may be too wide."]}, "run_times": {"this_property": ["r²SCAN relaxation in a fixed cell, 3 runs (40 atoms, 5×5×5 k-mesh): from 15 s (1 step) to 22 s (3 steps) on 16 vCPUs (AMD EPYC), summing to 58 s.", "r²SCAN single point with band energies, 3 runs (40 atoms, 54 k-points, bands at 6 k-points): 9 to 13 s each on 16 vCPUs (AMD EPYC), summing to 33 s.", "Together these used 24 vCPU-minutes."]}}